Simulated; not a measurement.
{"formula": "K2PbNiO4", "space_group": "C2", "property": "refractive index and optical absorption", "method": {"name": "r²SCAN+U by independent particles, moved to HSE06's gap, without excitons, local fields, phonons or spin–orbit coupling", "program": "dft", "known_error": "We have no test on magnets, and in our tests on 54 other crystals with direct gaps over 1.2 eV, it missed the refractive index measured below the gap by 3% on average."}, "notes": ["In a magnet one shift for all transitions is crude, and those within an ion's own shell, which colour many such crystals, are missing. If p, d or f levels of Pb form a band edge, spin–orbit coupling mixes them, which can brighten a weak or forbidden transition, though not one that parity forbids, and can shrink the spread between polarisations.", "The onsets share the error of HSE06's gap. In our tests on 44 magnetic insulators of 3d metals, HSE06 missed the measured gap, mostly an edge of absorption, by 0.7 eV on average, and was usually too wide.", "The remaining notes are on the crystal's structure and ground state.", "In our tests on oxides of divalent Mn or Ni, the gap in r²SCAN with a U was mostly too narrow, by up to 1.8 eV.", "r²SCAN+U can choose the wrong magnetic order, or give one to a crystal that really has none."], "caution": "Some of these results are doubtful; see the notes after them.", "values": {"refractive_index_at_long_wavelengths": 2.05, "electronic_permittivity": 4.2, "refractive_index_at_589_nm": 2.3, "refractive_index_at_589_nm_by_polarisation": {"at 19° from a": 2.13, "along b": 2.24, "at 60° from c": 2.51}, "birefringence_at_long_wavelengths": 0.201, "birefringence_at_589_nm": 0.373, "abbe_number": null, "onset_of_direct_absorption_at_1_per_μm_eV": 1.92, "onset_above_band_gap_eV": 0.16, "onset_of_direct_absorption_at_10_per_μm_eV": 2.86, "direct_absorption_at_589_nm_per_μm": 3.0, "efficiency_of_an_ideal_solar_cell_0.5_μm_thick_by_direct_absorption_percent": 22.0}, "structure": {"cell": {"a": 7.869, "b": 7.39, "c": 5.966, "beta": 130.95}, "sites": [["K", "2a", 0, 0, 0], ["K", "2b", 0, 0.2366, 0.5], ["Pb", "2a", 0, 0.5167, 0], ["Ni", "2b", 0, 0.7631, 0.5], ["O", "4c", 0.163, 0.6898, 0.9111], ["O", "4c", 0.2435, 0.9089, 0.5827]], "relaxed_in": "r²SCAN+U (U = 2.4 eV on Ni)", "starting_structure": "a calculated one from the Alexandria database"}, "ground_state": {"method": "r²SCAN+U", "program": "dft", "energy_above_hull_meV_per_atom": 97, "magnetic_order": "ferromagnetic"}, "notes_on_the_results": {"notes": ["Every transition is moved up by 0.88 eV, which makes the least direct gap 1.86 eV, as in HSE06. The band gap in HSE06 is 1.76 eV, and without a phonon or the flip of a spin nothing is absorbed between the two.", "The transition across r²SCAN+U's least direct gap, at Γ, is weak: its Kane energy 2|p|²/m is 0.69 eV, as a mean over polarisations. No transition at that point up to 3.0 eV higher has a mean Kane energy of 1 eV.", "Some polarisation reaches 1 per μm at 1.87 eV, and at 2.46 eV all of them do, a spread of 0.59 eV. The first polarisation lies along b and the last at 10° from a, 90° apart.", "Up to 9 eV, the mean ε₂, smoothed by 0.1 eV, has peaks of 3.5 at 3.4 eV, 2.0 at 5.8 eV, 2.4 at 6.9 eV and 2.6 at 8.1 eV.", "Light of 589 nm lies above the direct gap, so the index there is the real part of a complex one, which we haven't tested and which can change fast with the wavelength. The mean index rises by 0.0530 from 656 to 486 nm, for an Abbe number of 24.4, which doesn't count, since the crystal absorbs at or near those wavelengths.", "Sunlight (AM1.5G) offers 20.6 mA/cm² above the band gap of 1.76 eV, of which a film 500 nm thick on a mirror, with no reflection at its front, absorbs 16.4 by direct transitions. With only the radiative loss of a perfect absorber with that gap, a film's efficiency would be 22.0%."]}, "run_times": {"this_property": ["HSE06 single point with band energies (8 atoms, 60 k-points, bands at 6 k-points, spin-polarised): 75 s on 16 vCPUs (Intel Xeon).", "r²SCAN+U single point with independent-particle optics (8 atoms, 336 k-points, 168-point k-mesh for the optics, 71 bands, k·p interpolation between the k-points, spin-polarised): 21 s on 16 vCPUs (AMD EPYC).", "r²SCAN+U single point with independent-particle optics (8 atoms, 336 k-points, 1 k-point for the optics, 17 empty bands, spin-polarised): 35 s on 16 vCPUs (AMD EPYC).", "Together these used 35 vCPU-minutes."]}}